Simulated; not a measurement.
{"molecule": "GaMe(NH2)2", "what": "The cross section and rate for the ionisation of diamido(methyl)gallium by electrons, with its polarisability, in the gas", "formula": "CH7GaN2", "ligands": {"Me": "methyl", "NH2": "amido"}, "about": "Each species is calculated as one molecule in vacuum, in its lowest form found. Molecules are chosen to fill series, and some have never been made.", "series": ["The ions of MMe(NH2)2, in the gas", "The ions of Ga(NH2)2X, in the gas", "The ions of GaMeX2, in the gas", "The ions of GaMe₃₋ₙ(NH2)ₙ, in the gas", "The ions of GaMe(NH2)ₙ, in the gas"], "method": {"structure": "The lowest form found of the neutral, a singlet, from starts that the learned potential OrbMol-v2 proposed. It was relaxed in ωB97X-D3(BJ), in PySCF.", "cross_section": "The binary-encounter-Bethe (BEB) model of Kim and Rudd (Phys. Rev. A 50, 3954), a formula with no fitted constant, on the binding and kinetic energies of Hartree–Fock orbitals from PySCF 2.15.1. Those are in def2-TZVP. The level with the largest share (100%) of the orbital that ωB97X-D3(BJ)'s ion lacks is moved to ωB97M-V's vertical ionisation energy, as is any that lies above that, and the others keep Hartree–Fock's energies, which are often too deep. The rates depend strongly on those levels, so they're rougher than the peak. It's the total over all the ions that a collision gives, but leaves out excitation followed by autoionisation. Orbitals of like energies are listed together. Atoms beyond Ne have that basis uncontracted, and SBKJC core potentials, after Huo and Kim (Chem. Phys. Lett. 319, 576). Ionisation from those cores is left out.", "on_G₀W₀'s_levels": "The same sum, on ωB97X-D3(BJ)'s orbitals in that basis, with their binding energies from PySCF's G₀W₀ (density-fitted, by analytic continuation), and with no level moved. Each estimates a band of the photoelectron spectrum, without spin–orbit coupling, though beyond about 20 eV a real band often breaks up into satellites. Levels that DFT puts deeper than 40 eV only keep DFT's energies, and are marked so. A level's make-up is Löwdin's, in the free atoms' orbitals.", "dipole_and_polarisability": "ωB97M-V without its VV10 term, in PySCF, with all electrons in x2c-TZVPPall and diffuse functions. The polarisability is the electronic part alone, from the dipole in small static fields."}, "checks_against_measurements": ["On 13 measured peak cross sections of main-group molecules (etchants, CO2 and halides of Si, Ga, Ge and Sn), BEB on Hartree–Fock's levels is off by a mean of 1.54 Å² (20.6%), and it misses the limits that were set beforehand (20% in values, 50% in their differences, and 85% of those with the right sign). Its mean signed error is -9.8%, and its largest is 3.71 Å². Its differences between related molecules are 38% off, and 10 of the 11 that are clearly not zero have the right sign. On those 13, BEB on G₀W₀'s levels is off by 22.7%, and misses the limits too. On 7 more (alcohols, oxides of nitrogen and C2H2), which are too few to judge, the two are off by 12.5% and 20.6%, or 16.1% and 19.5% with a rough value for SiMe4.", "The rates, and the cross sections away from the peak, aren't checked.", "On 240 measured photoelectron bands up to 20 eV, of 50 small closed-shell molecules with no metal (matched in order), G₀W₀ is off by a mean of 0.24 eV (1.6%) and at most 1.0 eV, which passes the limit of 3% that was set beforehand. On 58 measured first bands of closed shells, many with heavy atoms, G₀W₀ is off by a mean of 0.15 eV (1.3%) and at most 0.5 eV, which passes the limit of 3% that was set beforehand. Radicals' aren't checked.", "On 16 measured polarisabilities (of hydrides, halides, three metallocenes and OsO4), ωB97M-V is off by a mean of 0.31 Å³ (3.6%), which passes the limit of 6% that was set beforehand, as do its trends. It had no case like this one, so this counts as unchecked."], "vertical_ionisation_energy_eV": {"ωB97M-V": 8.98, "PBE0-D3(BJ)": 8.6, "r²SCAN-D4": 8.4, "B2GP-PLYP-D3(BJ)": 8.87, "CCSD(T)": 9.01}, "Hartree–Fock_orbitals_[binding_eV,kinetic_eV,electrons]": [[10.0, 43.5, 2, "moved to the ionisation energy"], [10.8, 37.7, 2], [11.3, 36.9, 2], [13.5, 50.1, 2], [14.8, 26.4, 4], [16.5, 35.8, 2], [17.0, 35.6, 4], [25.0, 38.3, 2], [29.2, 111.0, 4], [31.1, 348.4, 6], [31.6, 286.3, 4], [122.2, 166.7, 6], [178.2, 88.5, 2], [304.8, 435.9, 2], [422.1, 601.9, 4]], "BEB_cross_section_Å²": {"10 eV": 0.142, "12 eV": 0.607, "15 eV": 1.65, "20 eV": 3.99, "30 eV": 7.34, "50 eV": 10.3, "70 eV": 11.0, "100 eV": 10.8, "200 eV": 8.86, "500 eV": 5.45, "1000 eV": 3.41}, "its_peak": {"eV": 78, "Å²": 11.0}, "BEB_rate_coefficient_for_Maxwellian_electrons_m³_per_s": {"kT = 2 eV": {"value": 3.2e-16, "with_the_methods'_highest_and_lowest_ionisation_energies": [3.1e-16, 4.1e-16]}, "kT = 3 eV": {"value": 2.4e-15, "with_the_methods'_highest_and_lowest_ionisation_energies": [2.4e-15, 2.8e-15]}, "kT = 5 eV": {"value": 1.5e-14, "with_the_methods'_highest_and_lowest_ionisation_energies": [1.5e-14, 1.6e-14]}, "kT = 10 eV": {"value": 7.5e-14, "with_the_methods'_highest_and_lowest_ionisation_energies": [7.5e-14, 7.9e-14]}}, "on_G₀W₀'s_levels": {"G₀W₀_levels_[binding_eV,kinetic_eV,electrons,make-up]": [[9.1, 46.1, 2, "99% N 2p"], [9.9, 38.5, 2, "84% N 2p"], [10.8, 40.7, 2, "58% C 2p"], [12.5, 56.0, 2, "67% N 2p"], [14.1, 27.1, 4, "55% C 2p, 36% H 1s"], [15.4, 37.5, 2, "53% N 2p, 23% Ga 4s"], [16.1, 37.0, 4, "64% N 2p, 31% H 1s"], [22.1, 52.9, 2, "47% C 2s, 37% H 1s"], [24.9, 279.4, 4, "74% Ga 3d"], [25.5, 345.0, 6, "97% Ga 3d"], [26.4, 105.8, 2, "50% N 2s, 21% H 1s"], [26.4, 128.0, 2, "47% N 2s, 28% Ga 3d"], [104.4, 165.6, 6, "100% Ga 3p", "DFT's"], [155.3, 87.9, 2, "99% Ga 3s", "DFT's"], [278.9, 435.5, 2, "99% C 1s", "DFT's"], [391.0, 601.4, 4, "100% N 1s", "DFT's"]], "BEB_cross_section_Å²": {"10 eV": 0.132, "12 eV": 0.765, "15 eV": 2.01, "20 eV": 4.61, "30 eV": 8.22, "50 eV": 11.3, "70 eV": 12.0, "100 eV": 11.8, "200 eV": 9.68, "500 eV": 5.99, "1000 eV": 3.75}, "its_peak": {"eV": 77, "Å²": 12.0}, "BEB_rate_coefficient_for_Maxwellian_electrons_m³_per_s": {"kT = 2 eV": 3.8e-16, "kT = 3 eV": 2.8e-15, "kT = 5 eV": 1.7e-14, "kT = 10 eV": 8.5e-14}, "agreement": "Its first level, at 9.07 eV, is 1% above ωB97M-V's vertical ionisation energy. Its peak is 9% above that on Hartree–Fock's levels, and its rate at kT = 3 eV is 18% above theirs."}, "in_ωB97M-V": {"dipole_moment_D": 0.16, "mean_polarisability_Å³": 8.94}, "atoms_in_ωB97X-D3(BJ)_Å": "Ga 0.000 0.000 0.000; C 0.128 -0.770 1.795; H 0.667 -1.720 1.782; H -0.866 -0.945 2.213; H 0.655 -0.090 2.467; N 0.952 -0.659 -1.409; H 0.932 -0.277 -2.339; H 1.613 -1.412 -1.329; N -1.096 1.411 -0.369; H -1.664 1.870 0.321; H -1.167 1.856 -1.267", "run_times": ["ωB97X-D3(BJ) relaxations of a neutral species, with its vibrations, and its single points in four functionals and with spin–orbit coupling, and its ions at that structure, its Hartree–Fock orbitals and its dipole in small fields, in PySCF (11 atoms): 494 s on 4 vCPUs (AMD EPYC).", "ωB97X-D3(BJ) single points of a neutral and its cation, with the neutral's Hartree–Fock orbitals and G0W0 levels, in PySCF (11 atoms): 57 s on 4 vCPUs (AMD EPYC)."]}